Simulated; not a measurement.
{"formula": "LaInOSe2", "space_group": "Aem2", "property": "relaxed structure and formation energy", "method": {"name": "r²SCAN", "program": "dft", "known_error": "On compounds other than oxides and halides in our tests, it missed measured formation enthalpies by 0.06 eV per atom and volumes by 1.6% on average. Its competing phases and elements may have used any of our builds. Put on one zero, their energies agreed within 0.13 meV per atom in nine of ten, but about one magnetic run in fifty ended in another state."}, "notes": ["A learned potential took the relaxation's first steps, and DFT finished it. No distortion of lower symmetry was looked for, except any that an order of spins or orbitals brings, so the crystal may be unstable against one.", "The hull is built from a list of measured and predicted phases of these elements, in the same method. Most of those were relaxed by a learned potential and then loosely by DFT, which in a few left the potential's cell as it was.", "A label such as Se1 counts that element's sites, in the structure's order.", "Our list of phases has no other structure of this formula, so none was compared.", "The gap in r²SCAN is typically 20 to 30% too narrow, by our tests."], "structure": {"cell": {"a": 13.417, "b": 5.831, "c": 5.927}, "sites": [["La", "4c", 0.0899, 0.25, 0], ["In", "4c", 0.3907, 0.25, 0.4379], ["O", "4a", 0, 0, 0.2483], ["Se", "4c", 0.2059, 0.25, 0.5009], ["Se", "4c", 0.4134, 0.25, 0.9843]], "relaxed_in": "r²SCAN", "before_relaxation": {"source": "a guess, made by putting other elements into another crystal's structure, and relaxing or resizing it with learned potentials", "space_group": "Aem2", "cell": {"a": 13.43, "b": 5.812, "c": 5.905}, "sites": [["La", "4c", 0.0902, 0.25, 0], ["In", "4c", 0.3904, 0.25, 0.4392], ["O", "4a", 0, 0, 0.2487], ["Se", "4c", 0.2056, 0.25, 0.5031], ["Se", "4c", 0.4136, 0.25, 0.9825]]}}, "values": {"formation_energy_eV_per_atom": -2.05, "energy_above_hull_meV_per_atom": 0, "cohesive_energy_eV_per_atom": 4.9, "band_gap_eV": 1.31, "gap_is_direct": false, "least_direct_gap_eV": 1.33, "density_g_per_cm3": 6.13, "volume_Å3_per_atom": 23.18, "magnetic_order": "none", "dimensions_of_bonding": 3, "is_polar": true, "nearest_neighbours_Å": {"La–O": 2.4, "In–Se": 2.51}, "neighbours": {"La": "4 O (2 at 2.40 and 2 at 2.41 Å) and 4 Se (2 at 3.31, 1 at 3.34 and 1 at 3.35 Å) [1 more Se at 3.97 Å]", "In": "6 Se at 2.51 to 3.25 Å", "O": "4 La (2 at 2.40 and 2 at 2.41 Å)", "Se1": "1 In at 2.51 Å and 4 La (2 at 3.31, 1 at 3.34 and 1 at 3.35 Å)", "Se2": "5 In at 2.64 to 3.25 Å"}, "shortest_distances_of_other_pairs_Å": {"La–La": 3.78}, "lowest_mixture_of_other_formulas": [{"formula": "In2Se3", "space_group": "P6_1", "share_of_atoms": 0.5, "formation_energy_eV_per_atom": -0.692, "structure_is_from": "the Materials Project"}, {"formula": "La2O2Se", "space_group": "P-3m1", "share_of_atoms": 0.5, "formation_energy_eV_per_atom": -3.395, "structure_is_from": "the Materials Project"}], "energy_above_that_mixture_meV_per_atom": -7}, "notes_on_the_results": {"notes": ["Through its 4 O and 4 Se, La shares faces with 4 La, edges with 4 La, and corners with 4 La and 4 In. Through its 6 Se, In shares edges with 8 In, and corners with 4 La and 4 In (In–Se–In 164 to 168°).", "The formation energy is relative to double hcp La, tetragonal In, O₂ molecules and trigonal Se.", "The relaxed crystal is itself among the listed phases, one built by analogy with a form of LaGaOSe₂.", "No moments survive from a start with parallel spins.", "The band gap is indirect, from Γ to the zone-boundary point k = (0.5, 0, 0). At their nearest, the two edges' k-points lie 0.23 Å⁻¹ apart. The least direct gap lies at a point near k = (0.17, 0, 0). Here k is in the reciprocal axes of the conventional cell."]}, "run_times": {"relaxation_and_ground_state": ["The learned potential PET-MAD, first guess at the structure, which DFT may not use (10 atoms): 11 s on 4 vCPUs (Intel Xeon).", "r²SCAN single point, 2 runs (10 atoms): 20 s (36 k-points, spin-polarised) and 28 s (196 k-points) on 4 vCPUs (AMD EPYC).", "r²SCAN relaxation (10 atoms, 36 k-points, 5 steps): 17 s on 4 vCPUs (AMD EPYC).", "r²SCAN single point with band energies, 3 runs (10 atoms, 36 k-points): from 12 s (bands at 9 k-points) to 28 s (bands at 82 k-points) on 4 vCPUs (AMD EPYC), summing to 57 s.", "Together these used 8.9 vCPU-minutes."]}}